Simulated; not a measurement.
{"formula": "La4In2S", "space_group": "C2/m", "property": "Bader charges", "method": {"name": "r²SCAN, with Bader's analysis of the density", "program": "our DFT code", "known_error": "In our tests on over 100 crystals, our DFT code's and VASP's mean charges of an element differed by 0.01 e in the median, and by about 0.3 e at most, in perchlorates, where our DFT code's match a calculation with all the electrons."}, "notes": ["A Bader charge is not an oxidation state: in a salt it's usually smaller, and in an alloy it also counts how the atoms share the space.", "Our own script averages the atoms' charges, and gives any maximum of the density on a bond between two like atoms of a non-metal or metalloid to those atoms.", "Electrons between the atoms, as in an electride, count as an atom's unless the density has a maximum there.", "The remaining notes are on the crystal's structure and ground state.", "r²SCAN can give a metal moments that are too large, or that the real one lacks, and can choose the wrong order."], "structure": {"cell": {"a": 13.258, "b": 4.439, "c": 9.289, "beta": 124.08}, "sites": [["La", "4i", 0.093, 0, 0.3708], ["La", "4i", 0.334, 0, 0.9198], ["In", "4i", 0.3812, 0, 0.3286], ["S", "2a", 0, 0, 0]], "relaxed_in": "r²SCAN", "starting_structure": "a calculated one from the Alexandria database"}, "values": {"mean_charges_e": {"La": 1.17, "In": -1.55, "S": -1.58}, "mean_basin_volumes_Å3": {"La": 29.3, "In": 40.7, "S": 27.7}}, "ground_state": {"method": "r²SCAN", "program": "our DFT code", "energy_above_hull_meV_per_atom": 55, "magnetic_order": "antiferromagnetic"}, "run_times": {"this_property": ["Our DFT code, r²SCAN single point with Bader charges (14 atoms, 288 k-points, spin-polarised): 80 s on 16 vCPUs (AMD EPYC)."]}}